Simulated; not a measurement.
{"material": "perovskite SrZrO₃ with 1 Mg for Sr in 8 formula units, stress-free", "wanted": "its permittivity, soft modes and gap, as a capacitor's dielectric", "series": ["perovskite SrMO₃ with 1 Mg for Sr in 8 formula units, stress-free: M changes", "perovskite AZrO₃ with 1 Mg for A in 8 formula units, stress-free: A changes", "perovskite SrZrO₃ with 1 M for Sr in 8 formula units, stress-free: M changes"], "method": "Plane-wave PAW DFT in VASP 6.6.1 (a patched build, r10), at 0 K and without spin, in a neutral periodic cell, Sr₇MgZr₈O₂₄. It has a cutoff of 600 eV, mostly the GW potentials, a correction for Pulay stress, and 8 k-points, moved a quarter of a step off Γ. The learned potential PET-MAD searched for distortions from 34 shaken starts, and PBEsol relaxed its lowest minimum. Each functional relaxed the atoms and the lattice itself, and went on downhill wherever a vibration at Γ was unstable, alone or with a strain, whose stiffness was taken from the learned potential. So only distortions with this cell's period were tried. Force constants are by central differences: along all 117 directions in PBEsol, and along the soft and polar ones (19 in r²SCAN+rVV10 and 21 in the LDA) in the others, with PBEsol's between the rest. Optical permittivities and Born charges are by perturbation theory, which VASP doesn't have for meta-GGAs. So each permittivity that is labelled r²SCAN+rVV10 has that functional's structure and forces, but PBEsol's optical part and Born charges on that structure. For fields of 1 MV/cm, the atoms are relaxed at fixed strain under the field's forces on their zero-field Born charges, with the symmetry that the field leaves. Gaps are on a finer mesh through Γ. A hybrid's is for the r²SCAN+rVV10 structure, as PBEsol's gap there plus the hybrid's change from it on a coarse mesh. The dielectric-dependent hybrid is PBE0 with its share of exact exchange set to 1 over PBEsol's mean optical permittivity there.", "definitions": "Permittivities are relative and at fixed strain, for one domain with classical ions at 0 K, and have no part from moving walls, hopping defects or carriers. a, b and c are the conventional axes of the ideal perovskite structure, as this cell deforms them. Where it shears them, values along a, b and c are along the three perpendicular directions that lie nearest to them. A mean is a third of the trace. A numerical range is for every force constant being 0.1 eV/Å² stiffer or softer, and a permittivity is given as over a value where a direction that carries a dipole is too flat to resolve. The permittivity between two fields is the change in electric displacement over the change in field, each applied to the relaxed cell. An axis's soft mode is the lowest transverse vibration that gives at least a tenth of the ions' permittivity along it, or else the one that gives most. Where several give about a tenth, a slight change in the forces can change which that is. A negative frequency is an imaginary one. A polar distortion is one that allows a polarisation which the ions on their ideal sites wouldn't, and may be only a dopant's off-centring. Shifts are from the nearest ideal sites, less the anions' mean shift. Their polarisation has no part from the electrons, and includes that of the atoms that move around a dopant or vacancy, which isn't ferroelectricity. Space groups hold within 0.012 Å, and coordinations are Hoppe's effective ones. A cell's framework is the bonds of the cations on Zr's sites, up to 1.3 times each one's mean length. The cell counts as its phase while it keeps most of the ideal framework's bonds, gains few others, and keeps roughly its shape, so it may be tilted, distorted, or rebuilt around a dopant.", "known_errors": ["Against measurements, where the first method is judged by marks that were set beforehand. In these checks alone, a cell with any polar distortion counts as having a 1/ε of 0, since none of the measured crystals is ferroelectric.", "1/ε of zirconates, hafnates, scandates and like perovskites at room temperature, in r²SCAN+rVV10, PBEsol and the LDA: 22 values are off by a mean 10%, 13% and 11%, or with signs −2.5%, −8% and −2.3% (mark 20%). That passes.", "1/ε between undoped oxides or their axes, in r²SCAN+rVV10, PBEsol and the LDA: 20 changes are off by 23%, 24% and 26% of their mean size (mark 50%); the sign is right in 20, 20 and 20 of 20 (mark 80%). That passes. Scored again afterwards, with each polar cell's own permittivity: 20 changes are off by 24%, 26% and 26% of their mean size; the sign is right in 20, 19 and 20 of 20.", "1/ε with doping or alloying, in rutile, perovskites and MgO, where Al in rutile has only a sign, in r²SCAN+rVV10, PBEsol and the LDA: 7 changes are off by 132%, 122% and 136% of their mean size (mark 50%); the sign is right in 8, 5 and 7 of 10 (mark 80%). That misses. Scored again afterwards, with each polar cell's own permittivity: 7 changes are off by 62%, 72% and 63% of their mean size; the sign is right in 8, 6 and 7 of 10.", "The permittivity in a field has no check against measurements for such oxides.", "Undoped oxides' soft modes at room temperature, in r²SCAN+rVV10, PBEsol and the LDA: 11 values are off by a mean 17%, 27% and 15%, or with signs −14%, −27% and −9% (mark 15%). That misses.", "Undoped oxides' lattice constants at room temperature, in r²SCAN+rVV10, PBEsol and the LDA: 12 values are off by a mean 0.2%, 0.3% and 1.2%, or with signs −0.2%, −0.3% and −1.2% (mark 0.5%). That passes.", "Undoped oxides' optical permittivity, which for the first method is PBEsol's on its structure, in r²SCAN+rVV10, PBEsol and the LDA: 7 values are off by a mean 15%, 16% and 15%, or with signs 15%, 16% and 15% (mark 10%). That misses.", "Undoped oxides' gaps, mostly optical ones, in HSE06, the dielectric-dependent hybrid, r²SCAN+rVV10, PBEsol and the LDA: 18 values are off by a mean 8%, 6%, 29%, 42% and 40%, or with signs −2.6%, 3.0%, −29%, −42% and −40% (mark 10%); 11 changes are off by 38%, 20%, 38%, 48% and 43% of their mean size (mark 50%); the sign is right in 10, 11, 10, 9 and 10 of 11 (mark 80%). That passes.", "A ferroelectric cell's permittivity is that of one frozen domain. So a dopant or strain that makes it more polar can lower it here, and yet raise it at room temperature, by bringing the Curie point nearer. No such permittivity has a check against measurements.", "A finer k-mesh moved a soft mode's force constant by up to 0.1 eV/Å² in rutile, anatase and SrTiO₃, which is about 3% of a permittivity of 100, and 30% of one of 1,000. Equivalent axes can differ by as much. Four cases were repeated whole on finer meshes, which moved their gaps by under 1%.", "In the first 63 repeats in Quantum ESPRESSO, with other potentials, PBEsol's 1/ε differed by a median 3%. Soft crystals differed more: KTaO₃'s permittivity was about 330 here and 2,500 there, and BaO's 109 and 75.", "A doped cell is one arrangement, and not an average over them. So the arrangement, and the cell's shape, can decide the sign of a change, and of a trend with the share.", "The learned potential slightly favours polar forms. Of the first 135 cells that were searched again from another seed, two ended lower, by 1 and 4 meV per formula unit. "], "doubts": ["Some of these results are doubtful; see the notes after them."], "static_permittivity_along_a_b_c": {"r²SCAN+rVV10": [30.9, 29.6, 31.1], "PBEsol": [33.1, 31.3, 33.9], "LDA": [29.8, 28.5, 30.2]}, "mean_static_permittivity": {"r²SCAN+rVV10": 30.5, "PBEsol": 32.7, "LDA": 29.5}, "principal_static_permittivities": {"r²SCAN+rVV10": [27.4, 31.1, 33.1], "PBEsol": [29.4, 33.9, 34.9], "LDA": [26.6, 30.2, 31.6]}, "optical_permittivity_along_a_b_c": {"PBEsol on the r²SCAN+rVV10 structure": [4.66, 4.59, 4.6], "PBEsol": [4.66, 4.59, 4.59], "LDA": [4.66, 4.59, 4.59]}, "along c (the most polarisable axis in PBEsol)": {"static_permittivity's_numerical_range": {"r²SCAN+rVV10": [30.4, 31.9], "PBEsol": [32.9, 34.9], "LDA": [29.4, 31.0]}, "permittivity_between_fields_of_±1_MV_per_cm": {"r²SCAN+rVV10": 31.0, "PBEsol": 33.8, "LDA": 30.5}, "polarisation_gained_in_each_field_uC_per_cm2": {"r²SCAN+rVV10": [2.65, 2.65], "PBEsol": [2.91, 2.91], "LDA": [2.61, 2.61]}, "energy_stored_in_each_field_J_per_cm3": {"r²SCAN+rVV10": [1.3, 1.3], "PBEsol": [1.45, 1.45], "LDA": [1.31, 1.31]}}, "soft_mode_along_a_b_c_per_cm": {"r²SCAN+rVV10": [220, 227, 186], "PBEsol": [94, 220, 179], "LDA": [99, 229, 217]}, "its_share_of_the_ions'_permittivity": {"r²SCAN+rVV10": [0.24, 0.09, 0.11], "PBEsol": [0.15, 0.12, 0.11], "LDA": [0.12, 0.12, 0.28]}, "the_cell's_lowest_and_highest_optical_vibration_per_cm": {"PBEsol": [72, 781]}, "gap_eV": {"r²SCAN+rVV10": 4.3, "PBEsol": 3.77, "LDA": 3.82, "HSE06": 5.37, "dielectric-dependent hybrid": 5.82}, "dielectric-dependent_hybrid's_share_of_exact_exchange": 0.217, "space_group": {"r²SCAN+rVV10": "Pm, with a polar distortion", "PBEsol": "Pm, with a polar distortion", "LDA": "Pm, with a polar distortion"}, "a_b_c_A": {"r²SCAN+rVV10": [4.08, 4.091, 4.088], "PBEsol": [4.071, 4.083, 4.076], "LDA": [4.038, 4.049, 4.043]}, "angles_deg": {"r²SCAN+rVV10": [90.0, 90.0, 90.9], "PBEsol": [90.0, 90.0, 91.0], "LDA": [90.0, 90.0, 91.0]}, "volume_per_formula_unit_A3": {"r²SCAN+rVV10": 68.22, "PBEsol": 67.75, "LDA": 66.08}, "mean_polar_shift_of_Zr_along_a_b_c_A": {"r²SCAN+rVV10": [-0.03, 0.064, 0.0], "PBEsol": [-0.031, 0.067, 0.0], "LDA": [-0.03, 0.065, 0.0]}, "polarisation_of_the_ions'_shifts_by_formal_charges_uC_per_cm2": {"r²SCAN+rVV10": 15.3, "PBEsol": 15.9, "LDA": 15.9}, "mean_angle_at_the_anions_that_join_octahedra_deg": {"r²SCAN+rVV10": 153.3, "PBEsol": 153.0, "LDA": 152.2}, "what_explains_them_in_r²SCAN+rVV10": {"by_element": {"Sr": {"mean_bond_A": 2.647, "shortest_bond_A": 2.463, "coordination": 7.6, "largest_shift_A": 0.26, "mean_PBEsol_born_charge_along_a_b_c_e": [2.47, 2.5, 2.46]}, "Mg": {"mean_bond_A": 2.05, "shortest_bond_A": 2.034, "coordination": 4.0, "largest_shift_A": 0.85, "mean_PBEsol_born_charge_along_a_b_c_e": [2.23, 1.97, 2.17]}, "Zr": {"mean_bond_A": 2.098, "shortest_bond_A": 2.036, "coordination": 5.9, "largest_shift_A": 0.12, "mean_PBEsol_born_charge_along_a_b_c_e": [5.96, 5.75, 5.83]}, "O": {"largest_shift_A": 0.78, "mean_PBEsol_born_charge_along_a_b_c_e": [-2.8, -2.73, -2.75]}}, "framework's_bonds": {"ideal": 48, "lost": 0, "new": 0}, "valence_edge": {"over_the_mean_potential_at_the_oxygen_cores_eV": 121.6, "elements'_shares": {"O": 0.96}}, "conduction_edge": {"over_the_mean_potential_at_the_oxygen_cores_eV": 125.91, "elements'_shares": {"Zr": 0.84, "Sr": 0.09, "O": 0.07}}}, "changes": {"from": "perovskite SrZrO₃, stress-free", "1000 over the mean static permittivity": {"r²SCAN+rVV10": 3.6, "PBEsol": 3.7, "LDA": 3.4, "methods_agree_on_the_sign": "yes"}, "the permittivity between fields of ±1 MV/cm along the most polarisable axis": {"r²SCAN+rVV10": -4.9, "PBEsol": -5.6, "LDA": -4.6, "methods_agree_on_the_sign": "yes"}, "the gap, in eV": {"r²SCAN+rVV10": 0.0, "PBEsol": 0.01, "LDA": 0.02, "HSE06": 0.02, "dielectric-dependent hybrid": 0.05, "methods_agree_on_the_sign": "too close to tell"}}, "r²SCAN+rVV10_structure": {"cell_A": [[8.16, -0.065, 0.0], [-0.065, 8.181, 0.0], [0.0, 0.0, 8.175]], "fractional_positions": {"Sr": "0.9913 0.0237 0.0000; 0.9909 0.5168 0.0000; 0.0183 0.4986 0.5000; 0.4718 0.0009 0.0000; 0.5185 0.9802 0.5000; 0.4860 0.5216 0.0000; 0.5114 0.4893 0.5000", "Mg": "0.9470 0.0810 0.5000", "Zr": "0.2455 0.2466 0.2518; 0.2455 0.2466 0.7482; 0.2487 0.7522 0.2530; 0.2487 0.7522 0.7470; 0.7443 0.2545 0.2444; 0.7443 0.2545 0.7556; 0.7587 0.7559 0.2527; 0.7587 0.7559 0.7473", "O": "0.2942 0.2763 0.0000; 0.9969 0.2813 0.2023; 0.2227 0.9964 0.2009; 0.1658 0.2035 0.5000; 0.9969 0.2813 0.7977; 0.2227 0.9964 0.7991; 0.2415 0.7008 0.0000; 0.0033 0.6946 0.2668; 0.2863 0.4936 0.2918; 0.2850 0.7792 0.5000; 0.0033 0.6946 0.7332; 0.2863 0.4936 0.7082; 0.7136 0.1905 0.0000; 0.4982 0.2113 0.2990; 0.8062 0.0032 0.3089; 0.7937 0.2860 0.5000; 0.4982 0.2113 0.7010; 0.8062 0.0032 0.6911; 0.7898 0.7890 0.0000; 0.5070 0.7880 0.2228; 0.7126 0.4986 0.2107; 0.7200 0.7102 0.5000; 0.5070 0.7880 0.7772; 0.7126 0.4986 0.7893"}}, "notes_on_the_results": {"doubts": ["In r²SCAN+rVV10 and PBEsol the cell is polar, so its permittivity may be a frozen ferroelectric's, and far from that at room temperature."]}, "run_times": ["a search with the learned potential PET-MAD (40 atoms): 306 s on 16 vCPUs (AMD EPYC).", "PBEsol relaxation in VASP, 2 runs (40 atoms): 159 to 436 s each on 32 vCPUs (AMD EPYC, Intel Xeon).", "PBEsol forces on displaced atoms in VASP, 8 runs (40 atoms): 1,192 to 3,255 s each on 32 vCPUs (AMD EPYC, Intel Xeon).", "r²SCAN+rVV10 relaxation in VASP (40 atoms): 1,108 s on 32 vCPUs (AMD EPYC).", "PBEsol permittivity and Born charges by perturbation theory in VASP, 2 runs (40 atoms): 911 to 1,300 s each on 32 vCPUs (AMD EPYC).", "r²SCAN+rVV10 forces on displaced atoms in VASP, 5 runs (40 atoms): 1,086 to 1,787 s each on 32 vCPUs (AMD EPYC, Intel Xeon).", "r²SCAN+rVV10 relaxation under constant forces in VASP (40 atoms): 1,188 s on 32 vCPUs (Intel Xeon).", "r²SCAN+rVV10 levels on a fine mesh in VASP (40 atoms): 861 s on 32 vCPUs (AMD EPYC).", "PBEsol relaxation under constant forces in VASP (40 atoms): 371 s on 32 vCPUs (AMD EPYC).", "PBEsol levels on a fine mesh in VASP, 2 runs (40 atoms): 450 to 907 s each on 32 vCPUs (Intel Xeon).", "LDA relaxation in VASP (40 atoms): 587 s on 32 vCPUs (Intel Xeon).", "LDA forces on displaced atoms in VASP, 4 runs (40 atoms): 158 to 1,060 s each on 32 vCPUs (AMD EPYC, Intel Xeon).", "LDA permittivity and Born charges by perturbation theory in VASP (40 atoms): 3,569 s on 32 vCPUs (AMD EPYC).", "LDA relaxation under constant forces in VASP (40 atoms): 352 s on 32 vCPUs (AMD EPYC).", "LDA levels on a fine mesh in VASP (40 atoms): 551 s on 32 vCPUs (AMD EPYC).", "HSE06 single point in VASP (40 atoms): 1,066 s on 32 vCPUs (AMD EPYC).", "dielectric-dependent hybrid single point in VASP (40 atoms): 1,251 s on 32 vCPUs (AMD EPYC)."]}